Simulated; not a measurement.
{"formula": "MgSc4Se5", "space_group": "I4/m", "property": "relaxed structure and formation energy", "method": {"name": "r²SCAN", "program": "dft", "known_error": "On compounds other than oxides and halides in our tests, it missed measured formation enthalpies by 0.06 eV per atom and volumes by 1.6% on average. Its competing phases and elements may have used any of our builds. Put on one zero, their energies agreed within 0.13 meV per atom in nine of ten, but about one magnetic run in fifty ended in another state."}, "notes": ["A learned potential took the relaxation's first steps, and DFT finished it. No distortion of lower symmetry was looked for, except any that an order of spins or orbitals brings, so the crystal may be unstable against one.", "The hull is built from a list of measured and predicted phases of these elements, in the same method. Most of those were relaxed by a learned potential and then loosely by DFT, which in a few left the potential's cell as it was.", "In our tests the cohesive energies of 22 transition metals missed by 0.4 eV per atom on average, and a compound carries its elements' errors in proportion.", "The states at the Fermi level are averaged over about 0.1 eV.", "A label such as Se1 counts that element's sites, in the structure's order.", "Our list of phases has no other structure of this formula, so none was compared."], "structure": {"cell": {"a": 8.646, "c": 5.458}, "sites": [["Mg", "2a", 0, 0, 0], ["Sc", "8h", 0.1961, 0.3998, 0], ["Se", "2b", 0, 0, 0.5], ["Se", "8h", 0.098, 0.706, 0]], "relaxed_in": "r²SCAN", "before_relaxation": {"source": "a calculated one from the Alexandria database", "space_group": "I4/m", "cell": {"a": 8.683, "c": 5.472}, "sites": [["Mg", "2a", 0, 0, 0], ["Sc", "8h", 0.1935, 0.402, 0], ["Se", "2b", 0, 0, 0.5], ["Se", "8h", 0.0994, 0.7074, 0]]}}, "values": {"formation_energy_eV_per_atom": -1.703, "energy_above_hull_meV_per_atom": 64, "cohesive_energy_eV_per_atom": 4.75, "band_gap_eV": 0.0, "states_at_fermi_level_per_eV_per_atom": 0.54, "unenhanced_sommerfeld_coefficient_mJ_per_K2_per_mol_of_atoms": 1.28, "density_g_per_cm3": 4.88, "volume_Å3_per_atom": 20.4, "magnetic_order": "none", "dimensions_of_bonding": 3, "is_polar": false, "nearest_neighbours_Å": {"Mg–Se": 2.68, "Sc–Se": 2.7}, "neighbours": {"Mg": "6 Se (4 at 2.68 and 2 at 2.73 Å) [MgSe₆ octahedron]", "Sc": "6 Se at 2.70 to 2.78 Å [ScSe₆ octahedron]", "Se1": "2 Mg at 2.73 Å and 4 Sc at 2.77 Å", "Se2": "1 Mg at 2.68 Å and 5 Sc at 2.70 to 2.78 Å"}, "shortest_distances_of_other_pairs_Å": {"Sc–Sc": 3.81, "Mg–Sc": 3.85}, "lowest_mixture_of_other_formulas": [{"formula": "Sc5Se6", "space_group": "C2/m", "share_of_atoms": 0.88, "formation_energy_eV_per_atom": -1.941, "structure_is_from": "Alexandria"}, {"formula": "Mg", "share_of_atoms": 0.08}, {"formula": "MgSe", "space_group": "P6_3mc", "share_of_atoms": 0.04, "formation_energy_eV_per_atom": -1.473, "structure_is_from": "the Materials Project"}], "energy_above_that_mixture_meV_per_atom": 64}, "notes_on_the_results": {"notes": ["Through its 6 Se, Mg shares edges with 12 Sc, and corners with 2 Mg (Mg–Se–Mg 180°) and 4 Sc. Through its 6 Se, Sc shares edges with 3 Mg and 9 Sc, and corners with 1 Mg and 5 Sc (Sc–Se–Sc 176 to 180°).", "The formation energy is relative to hcp Mg, hcp Sc (ferromagnetic in r²SCAN, unlike the real metal; the moments lower that metal by about 40 meV per Sc atom) and trigonal Se.", "The MgSe in the mixture lies 11 meV per atom below a measured form, which is in space group Fm-3m (COD 9008673).", "No lower state came from starting with parallel or opposed spins."]}, "run_times": {"relaxation_and_ground_state": ["The learned potential PET-MAD, first guess at the structure, which DFT may not use (10 atoms): 11 s on 4 vCPUs (AMD EPYC).", "r²SCAN single point, 7 runs (10 atoms): from 9 s (45 k-points, spin-polarised) to 21 s (500 k-points) on 4 vCPUs, summing to 89 s.", "r²SCAN single point, 6 runs (spin-polarised, light settings): from 8 s (10 atoms, 160 k-points) to 25 s (20 atoms, 96 k-points) on 16 vCPUs (AMD EPYC), summing to 80 s.", "r²SCAN relaxation (10 atoms, 180 k-points, 6 steps): 10 s on 16 vCPUs (AMD EPYC).", "r²SCAN single point with band energies (10 atoms, 256 k-points, bands at 191 k-points): 14 s on 16 vCPUs (AMD EPYC).", "Together these used 34 vCPU-minutes."]}}